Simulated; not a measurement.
{"material": "amorphous SiO₂/largely crystalline HfO₂ with an oxide layer of Dy, at 10.9×10¹⁴ cations/cm²", "family": "thinner and thicker dipole layers between amorphous silica and largely crystalline hafnia", "design": {"dopant": "Dy", "codopant": null, "share": 50, "cations": 12}, "added_cations_1e14_per_cm2": {"Dy": 10.88}, "method": "Learned potentials made this structure. NEP89 quenched the two films, and PET-MAD relaxed them, and then, with every mass set to 25 u, melted the middle of the stack at 5000 K, held it at 3200 K for 4.5 ps, cooled it to 1400 K in 9 ps and then to 100 K, and relaxed it. r²SCAN in our DFT code at 500 eV (PAW, Γ point, dipole correction) then relaxed it for up to 12 steps, towards 0.12 eV/Å. Atoms tagged 0 stayed where the potentials put them, and those tagged 2 moved as one body. The undoped stacks' and crystalline oxides' values were calculated beforehand in our DFT code, with the same PAW files. A threshold shift is the vacuum step of a blank, which is the same stack with a layer of HfO₂, less this stack's. The learned potential is poor for open 4f shells, so it melted Y in place of Dy, and only the DFT relaxation tells the two apart. There Dy is trivalent, with its 4f electrons held in the core, so their levels are left out of the gap. The blank's layer has as many cations as this one. What HSE06 adds to the blank is taken from a blank with eight. No cell was tested for whether bonds still join the silica to the hafnia.", "check_against_measurements": "At this dose the method failed its check. With La, Al and Y, mean shifts from the blank were 0.37 V off, where predicting no shift gives 0.29, though the three came out in the measured order. From the stack with no layer, which wasn't the check's zero, they were 0.20 V off. The measured values were interpolated or scaled from other doses, and the other elements and quantities are unchecked at this one. Measured with Dy alone, in other stacks: about −0.25 V from a 1 nm cap, of which an unknown share reached the interface (Van Elshocht et al., Journal of Vacuum Science and Technology B 27, 209, 2009).", "limits": "There is no silicon channel, gate metal or fixed charge, and the layer was put at the interface by hand. The potentials have no explicit long-range electrostatics. PET-MAD's energies favour large dipoles more than r²SCAN's do, so it probably exaggerates differences between layers. The slab's free faces can set its gap. The melt's height is fixed by an assumed volume for each oxide, which the added thickness mostly repeats.", "note": "This is one small glass. Its step scatters from glass to glass by 0.6 to 1.2 V, depending on the layer, so only the mean of many is a prediction. A state's shares are as our DFT code divides it among the atoms, and another division would give other shares.", "caution": "Some of these results are doubtful; see the notes after them.", "zero_of_the_shifts": "The blank only adds HfO₂ to HfO₂, which should shift nothing, yet its vacuum step lies 0.41 ± 0.05 V from that of the stack with no layer, for an unknown cause. So the zero of these shifts is unsure by about that much, and those from the blank were mostly more negative than the measured ones.", "threshold_shift_of_all_cells_V": {"mean": -0.648, "standard_error": 0.07, "cells": 127, "mean_from_the_stack_with_no_layer": -0.243}, "r2SCAN": {"vacuum_step_hafnia_less_silica_eV": -0.687, "slab_gap_eV": 4.257, "highest_filled_state_shares": {"Si": 0.0, "O": 0.95, "Hf": 0.01, "Dy": 0.04}, "lowest_empty_state_shares": {"Si": 0.17, "O": 0.65, "Hf": 0.05, "Dy": 0.13}, "threshold_shift_V": -0.018, "largest_force_left_eV_per_angstrom": 0.852, "dopants": {"Dy": {"effective_coordination_number": 5.28, "oxygen_bond_angstrom": 2.272, "share_of_its_oxygens_on_Si": 0.24, "share_of_its_oxygens_on_Hf": 0.59}}, "Si_O_Si_bridges": 44, "oxygens_on_one_Si": 8, "O_O_bonds": 0}, "structure_from_the_learned_potentials": {"cell_angstrom": [10.5, 10.5, 30.0], "elements": "Si Si O O Si O Si O O O O O Si O O O Si O O O O Si O O Si O O O O O Si O O O O O O Si O O Si O O O Si O O O O O O Si O Si O O O Si O Si Si O Si Si Si Si Si O Si O Si O O O O Hf O Hf O O Hf O O Hf Hf Hf O Hf Hf O Hf O O O O O O O O Hf Hf O O O Hf Hf O Hf O O O O O Hf O O Hf Hf O O O Hf O O O O O Hf O O O Hf Hf O O O O Hf Hf Hf O O O O O O O Dy O Dy O Dy O O Dy O O Dy O Dy O Dy Dy Dy O O O Dy O Dy Dy O O O", "tags": "111011001010100101001111001110011000111011100111001000000111101000000110222122221111121121111222212122212212221121122211112111211122212211212121111111111111111111111111111111", "positions_angstrom": [[9.958, 8.065, 11.294], [8.641, 4.226, 12.514], [9.416, 7.642, 9.814], [8.092, 8.083, 7.542], [0.181, 2.709, 8.906], [7.319, 9.218, 14.573], [3.524, 4.917, 7.567], [3.116, 3.634, 6.623], [0.936, 7.32, 11.512], [4.098, 6.416, 5.075], [5.937, 2.046, 11.627], [0.769, 2.7, 5.646], [4.037, 10.097, 12.316], [2.774, 8.664, 6.045], [2.64, 6.227, 7.208], [7.481, 1.352, 9.663], [5.498, 5.743, 5.708], [0.527, 3.774, 10.056], [1.29, 6.825, 5.12], [4.812, 10.078, 5.639], [1.911, 0.232, 10.021], [4.332, 5.463, 10.478], [10.182, 4.284, 13.051], [2.901, 8.874, 12.393], [6.309, 0.128, 5.834], [5.06, 5.32, 7.214], [4.515, 0.431, 16.817], [5.838, 6.099, 10.272], [3.537, 4.899, 9.183], [6.863, 2.955, 7.277], [2.055, 2.389, 6.602], [5.092, 2.079, 9.04], [2.831, 8.302, 9.83], [10.346, 6.828, 7.461], [1.585, 2.335, 8.161], [8.13, 5.674, 8.555], [0.846, 1.395, 12.143], [7.51, 1.533, 11.295], [6.35, 1.221, 14.3], [6.619, 6.899, 5.652], [0.525, 0.542, 10.793], [10.151, 1.36, 9.698], [7.683, 0.196, 12.195], [3.594, 10.123, 8.074], [2.75, 7.057, 5.814], [8.236, 5.261, 11.249], [6.658, 3.813, 9.797], [10.335, 9.663, 11.272], [6.418, 1.572, 5.074], [9.166, 7.465, 5.22], [8.436, 2.716, 11.878], [3.431, 10.082, 6.468], [10.021, 4.987, 5.709], [7.791, 7.989, 5.934], [2.642, 0.963, 6.104], [6.151, 4.342, 5.1], [6.517, 0.387, 7.419], [2.478, 7.716, 11.304], [8.937, 7.743, 12.446], [3.193, 9.881, 9.598], [5.415, 2.94, 10.368], [9.66, 3.036, 7.63], [7.289, 5.288, 9.93], [9.029, 7.041, 8.381], [10.364, 6.546, 5.85], [6.956, 3.012, 5.644], [6.589, 1.735, 8.304], [8.534, 3.008, 5.247], [9.867, 3.431, 6.055], [4.429, 3.955, 11.222], [6.8, 10.391, 13.564], [7.341, 9.453, 5.381], [6.016, 7.427, 24.92], [8.409, 9.176, 22.912], [3.209, 0.426, 24.867], [9.764, 1.258, 16.761], [5.687, 2.177, 23.108], [9.826, 0.423, 23.398], [6.016, 0.427, 24.92], [3.159, 9.178, 22.91], [5.572, 7.303, 18.593], [8.144, 6.792, 15.626], [0.815, 0.321, 17.657], [0.487, 0.284, 19.721], [8.553, 8.76, 16.373], [7.16, 9.176, 24.497], [1.567, 6.146, 19.569], [8.252, 2.164, 20.528], [4.574, 7.427, 23.393], [9.588, 7.375, 21.258], [3.335, 9.297, 20.743], [1.732, 3.729, 17.334], [7.05, 4.063, 20.776], [5.687, 5.676, 23.108], [3.158, 2.178, 22.91], [0.767, 0.423, 24.923], [3.158, 5.68, 22.911], [1.955, 3.891, 20.929], [8.457, 3.928, 24.872], [5.622, 3.912, 19.361], [1.912, 5.674, 24.498], [6.016, 3.928, 24.921], [0.437, 9.175, 23.11], [10.18, 7.855, 17.363], [7.161, 5.676, 24.498], [1.912, 2.174, 24.498], [4.424, 5.666, 19.302], [7.161, 2.176, 24.498], [0.766, 3.925, 24.926], [3.207, 3.926, 24.866], [4.296, 2.352, 19.023], [1.652, 8.856, 19.465], [8.408, 2.178, 22.913], [3.099, 5.574, 20.794], [4.118, 7.371, 17.031], [3.208, 7.427, 24.869], [9.824, 7.424, 23.398], [4.575, 3.928, 23.394], [4.407, 0.477, 21.275], [9.538, 3.888, 21.176], [9.442, 5.684, 19.157], [8.304, 5.63, 20.783], [0.436, 5.674, 23.111], [1.81, 6.149, 15.686], [8.126, 0.171, 17.188], [7.112, 7.415, 20.215], [0.436, 2.175, 23.113], [3.114, 2.136, 20.793], [9.649, 1.939, 19.042], [1.931, 0.321, 21.115], [0.768, 7.424, 24.923], [1.913, 9.173, 24.497], [9.824, 3.924, 23.399], [7.151, 0.311, 20.398], [8.457, 7.427, 24.872], [8.458, 0.425, 24.87], [6.982, 2.444, 18.86], [8.118, 9.166, 20.847], [4.576, 0.428, 23.395], [0.019, 7.448, 19.357], [5.686, 9.177, 23.107], [9.566, 0.503, 21.287], [8.408, 5.679, 22.913], [4.442, 3.885, 21.218], [4.336, 10.267, 10.709], [3.475, 0.865, 13.135], [9.305, 3.256, 16.276], [4.806, 2.681, 13.855], [1.732, 1.939, 19.324], [7.513, 4.635, 16.163], [6.532, 5.32, 18.042], [4.874, 9.025, 15.656], [1.118, 1.807, 15.445], [3.948, 7.428, 21.314], [0.847, 4.116, 15.44], [9.471, 9.258, 19.433], [2.604, 9.295, 15.344], [2.654, 1.698, 17.347], [4.764, 9.066, 19.281], [7.285, 7.013, 13.677], [6.631, 8.537, 17.312], [6.061, 0.44, 18.368], [0.555, 3.948, 19.279], [1.411, 3.537, 12.038], [5.41, 9.593, 13.042], [5.421, 3.997, 15.461], [3.383, 6.347, 11.435], [1.271, 0.096, 14.204], [9.904, 10.092, 15.394], [3.939, 5.657, 15.415], [1.88, 7.967, 16.831], [5.207, 7.048, 14.428], [7.628, 4.686, 13.691], [2.779, 3.89, 13.898]]}, "structure_after_r2SCAN": {"cell_angstrom": [10.5, 10.5, 30.0], "elements": "Si Si O O Si O Si O O O O O Si O O O Si O O O O Si O O Si O O O O O Si O O O O O O Si O O Si O O O Si O O O O O O Si O Si O O O Si O Si Si O Si Si Si Si Si O Si O Si O O O O Hf O Hf O O Hf O O Hf Hf Hf O Hf Hf O Hf O O O O O O O O Hf Hf O O O Hf Hf O Hf O O O O O Hf O O Hf Hf O O O Hf O O O O O Hf O O O Hf Hf O O O O Hf Hf Hf O O O O O O O Dy O Dy O Dy O O Dy O O Dy O Dy O Dy Dy Dy O O O Dy O Dy Dy O O O", "tags": "111011001010100101001111001110011000111011100111001000000111101000000110222122221111121121111222212122212212221121122211112111211122212211212121111111111111111111111111111111", "positions_angstrom": [[9.977, 7.947, 11.292], [8.783, 4.075, 12.39], [9.403, 7.605, 9.814], [8.092, 8.083, 7.542], [0.163, 2.649, 8.891], [7.091, 8.978, 14.231], [3.524, 4.917, 7.567], [3.116, 3.634, 6.623], [0.996, 7.308, 11.41], [4.098, 6.416, 5.075], [5.965, 1.987, 11.573], [0.769, 2.7, 5.646], [3.896, 10.282, 12.172], [2.774, 8.664, 6.045], [2.64, 6.227, 7.208], [7.511, 1.337, 9.589], [5.498, 5.743, 5.708], [0.544, 3.62, 10.088], [1.29, 6.825, 5.12], [4.812, 10.078, 5.639], [1.727, -0.116, 9.816], [4.336, 5.429, 10.478], [10.357, 4.123, 12.774], [2.864, 8.956, 12.262], [6.309, 0.128, 5.834], [5.06, 5.32, 7.214], [4.471, 0.753, 15.652], [5.856, 6.058, 10.291], [3.518, 4.923, 9.175], [6.863, 2.955, 7.277], [2.055, 2.389, 6.602], [5.091, 2.069, 9.013], [3.007, 8.146, 9.766], [10.346, 6.828, 7.461], [1.585, 2.335, 8.161], [8.13, 5.674, 8.555], [0.759, 1.206, 11.896], [7.51, 1.447, 11.216], [6.876, 1.274, 14.094], [6.619, 6.899, 5.652], [0.405, 0.361, 10.584], [10.093, 1.214, 9.488], [7.621, 0.001, 11.935], [3.594, 10.123, 8.074], [2.75, 7.057, 5.814], [8.256, 5.178, 11.213], [6.651, 3.779, 9.771], [10.234, 9.567, 11.281], [6.418, 1.572, 5.074], [9.166, 7.465, 5.22], [8.501, 2.577, 11.777], [3.431, 10.082, 6.468], [10.021, 4.987, 5.709], [7.791, 7.989, 5.934], [2.642, 0.963, 6.104], [6.151, 4.342, 5.1], [6.517, 0.387, 7.419], [2.547, 7.675, 11.259], [9.038, 7.564, 12.482], [3.162, 9.752, 9.534], [5.412, 2.902, 10.36], [9.66, 3.036, 7.63], [7.292, 5.24, 9.91], [9.029, 7.041, 8.381], [10.364, 6.546, 5.85], [6.956, 3.012, 5.644], [6.589, 1.735, 8.304], [8.534, 3.008, 5.247], [9.867, 3.431, 6.055], [4.4, 3.908, 11.164], [6.846, 10.335, 13.38], [7.341, 9.453, 5.381], [5.67, 7.217, 23.97], [8.063, 8.966, 21.963], [2.863, 0.216, 23.918], [9.425, 1.216, 16.053], [5.342, 1.967, 22.159], [9.48, 0.213, 22.448], [5.67, 0.217, 23.971], [2.813, 8.968, 21.961], [5.083, 7.242, 18.152], [7.803, 6.703, 15.428], [0.438, 0.088, 16.814], [0.124, 0.061, 18.837], [8.303, 8.705, 16.019], [6.814, 8.966, 23.548], [1.188, 5.932, 18.664], [7.905, 2.022, 19.686], [4.228, 7.217, 22.444], [9.178, 7.174, 20.299], [2.913, 9.149, 19.861], [1.745, 3.567, 16.696], [6.645, 3.763, 20.057], [5.342, 5.466, 22.158], [2.812, 1.968, 21.961], [0.421, 0.214, 23.974], [2.812, 5.47, 21.962], [1.598, 3.667, 19.997], [8.111, 3.718, 23.922], [5.255, 3.699, 18.558], [1.566, 5.464, 23.549], [5.67, 3.718, 23.972], [0.091, 8.965, 22.161], [10.046, 7.644, 16.526], [6.815, 5.466, 23.549], [1.566, 1.964, 23.549], [3.982, 5.347, 18.285], [6.815, 1.966, 23.549], [0.42, 3.715, 23.977], [2.861, 3.717, 23.917], [4.035, 2.029, 18.194], [1.218, 8.637, 18.672], [8.062, 1.968, 21.964], [2.716, 5.325, 19.836], [3.909, 7.214, 16.429], [2.862, 7.217, 23.92], [9.478, 7.214, 22.449], [4.229, 3.718, 22.444], [4.036, 0.273, 20.374], [9.162, 3.715, 20.212], [9.036, 5.454, 18.174], [7.78, 5.433, 19.774], [0.09, 5.465, 22.162], [1.725, 6.098, 15.096], [7.772, 0.163, 16.538], [6.615, 7.371, 19.642], [0.09, 1.965, 22.164], [2.761, 1.915, 19.874], [9.341, 1.706, 18.233], [1.538, 0.143, 20.262], [0.422, 7.214, 23.974], [1.567, 8.963, 23.548], [9.478, 3.714, 22.45], [6.769, 0.213, 19.55], [8.111, 7.217, 23.923], [8.112, 0.215, 23.921], [6.754, 2.424, 17.942], [7.751, 9.05, 19.935], [4.23, 0.218, 22.446], [-0.357, 7.176, 18.476], [5.341, 8.968, 22.158], [9.202, 0.203, 20.357], [8.062, 5.469, 21.964], [4.07, 3.681, 20.294], [4.253, 10.326, 10.585], [3.297, 1.131, 12.776], [9.343, 3.326, 16.033], [4.928, 2.269, 14.129], [1.38, 1.678, 18.433], [7.533, 4.622, 16.1], [6.459, 5.39, 17.978], [4.738, 8.769, 15.073], [0.726, 1.728, 14.793], [3.762, 7.223, 20.173], [0.73, 4.148, 14.933], [8.964, 8.991, 18.344], [2.444, 9.331, 14.919], [2.332, 1.486, 16.473], [4.148, 9.131, 18.274], [7.227, 6.732, 13.393], [6.277, 8.509, 16.903], [5.704, 0.419, 17.554], [0.176, 3.694, 18.352], [1.687, 3.128, 11.95], [5.226, 9.909, 13.029], [5.431, 3.891, 15.525], [3.416, 6.303, 11.471], [0.898, -0.123, 13.746], [9.493, 9.99, 14.748], [3.83, 5.418, 15.029], [1.744, 7.877, 16.28], [5.084, 6.85, 13.934], [7.841, 4.525, 13.63], [2.834, 3.761, 13.781]]}, "notes_on_the_results": {"known_limit": "Where our DFT code holds a lanthanide's 4f shell in the core, it uses pslibrary's PAW files with an added f projector. That projector was set by agreement with VASP, so a repeat in VASP isn't wholly independent. "}, "run_times": ["melt and quench of 2 cells with the learned potential PET-MAD, 64 runs (174 atoms): 2,479 to 5,408 s each on 4 vCPUs (AMD EPYC, Intel Xeon).", "r²SCAN relaxation in our DFT code, 127 runs (174 atoms): 151 to 1,354 s each on 16 vCPUs (AMD EPYC, Intel Xeon).", "HSE06 single point in our DFT code, 4 runs (174 atoms): 646 to 1,273 s each on 16 vCPUs (AMD EPYC, Intel Xeon)."]}